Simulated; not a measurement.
{"formula": "La2MgTiO6", "space_group": "P2_1/c", "property": "relaxed structure and ground state", "method": {"name": "revPBE", "program": "dft", "in_general": "The crystal is relaxed with density functional theory in a plane-wave PAW code, using revPBE, a GGA functional, with spin. DFT starts from a learned potential's guess (PET-MAD or PET-OMat) where that lies near the starting structure, and from the starting structure too where the guess goes far. A few collinear magnetic orders are tried wherever a moment survives, and the relaxation keeps the starting symmetry unless such an order lowers it. All this is at 0 K, for perfectly ordered crystals, without zero-point energy, spin–orbit coupling, a Hubbard U or long-range dispersion forces."}, "values": {"volume_Å3_per_atom": 12.77, "density_g_per_cm3": 5.8, "formation_energy_eV_per_atom": -3.085, "band_gap_eV": 3.21, "least_direct_gap_eV": 3.21, "magnetic_order": "none"}, "structure": {"cell": {"a": 5.613, "b": 5.704, "c": 9.747, "beta": 125.06}, "sites": [["La", "4e", 0.2582, 0.0409, 0.7493], ["Mg", "2a", 0, 0, 0], ["Ti", "2d", 0.5, 0, 0.5], ["O", "4e", 0.1736, 0.024, 0.2583], ["O", "4e", 0.2623, 0.7015, 0.0435], ["O", "4e", 0.3455, 0.2174, 0.0466]], "relaxed_in": "revPBE", "starting_structure": "a measured one from the Crystallography Open Database", "before_relaxation": {"space_group": "P2_1/c", "cell": {"a": 5.547, "b": 5.562, "c": 9.603, "beta": 125.24}, "sites": [["La", "4e", 0.2562, 0.0296, 0.7504], ["Mg", "2a", 0, 0, 0], ["Ti", "2d", 0.5, 0, 0.5], ["O", "4e", 0.1819, 0.0136, 0.2556], ["O", "4e", 0.2623, 0.7013, 0.0328], ["O", "4e", 0.3345, 0.2379, 0.0552]]}}, "measured": ["Measured at an unlisted temperature: a = 5.547 Å, b = 5.562 Å, c = 9.603 Å and β = 125.24° (Lee et al., Journal of Materials Science. Letters 19, 131, 2000; COD 1521493). The relaxed volume is 5.6% larger. In the measured cell, the relaxed fractional coordinates put every atom within 0.18 Å of its measured place."], "notes_on_the_results": {"notes": ["Relaxed La₂MgTiO₆: space group P2_1/c, 20 atoms in the primitive cell, 12.77 Å³ per atom, 5.80 g/cm³", "Neighbours: La has 8 O at 2.41 to 2.83 Å [2 more O at 3.25 to 3.27 Å]. Mg has 6 O (4 at 2.12 and 2 at 2.13 Å) [MgO₆ octahedron]. Ti has 6 O (2 at 1.98, 2 at 1.99 and 2 at 2.00 Å) [TiO₆ octahedron]. O1 has 1 Ti at 1.99 Å, 1 Mg at 2.12 Å and 2 La at 2.41 and 2.54 Å. O2 has 1 Ti at 1.98 Å, 1 Mg at 2.13 Å and 3 La (1 at 2.45, 1 at 2.69 and 1 at 2.82 Å). O3 has 1 Ti at 2.00 Å, 1 Mg at 2.12 Å and 3 La (1 at 2.45, 1 at 2.68 and 1 at 2.83 Å). The shortest La–Mg distance is 3.29 Å, La–Ti 3.30 Å, La–La 3.93 Å and Mg–Ti 3.99 Å.", "Formation energy: −3.085 eV per atom, from double hcp La (space group P6_3/mmc), hcp Mg (space group P6_3/mmc), hcp Ti (space group P6_3/mmc) and O₂ molecules.", "Magnetism: no moments survive from a start with parallel spins.", "Band gap (revPBE): 3.21 eV, direct, at Γ."]}, "run_times": {"this_calculation": ["revPBE single point, 2 runs (20 atoms): 11 s (150 k-points) and 24 s (36 k-points, spin-polarised) on 4 vCPUs.", "revPBE relaxation (20 atoms, 36 k-points, 7 steps): 31 s on 4 vCPUs (AMD EPYC).", "revPBE single point with band energies (20 atoms, 36 k-points, bands at 96 k-points): 6 s on 16 vCPUs (AMD EPYC).", "revPBE single point with band energies (20 atoms, 36 k-points, bands at 5 k-points): 5 s on 4 vCPUs (AMD EPYC).", "Together these used 6.3 vCPU-minutes."]}}